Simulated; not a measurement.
{"step": "cyclo[CH(O)CH2CH2CHCHCH2CH2CH]* → cod* + O*", "abbreviations": {"cod": "1,5-cyclooctadiene, C8H12"}, "face": "Rh(211)", "about": "Part of a network of reactions for the thermal atomic layer deposition of Rh on itself. The slab was cut from the crystal at rev-vdW-DF2's lattice (a = 3.811 Å), and is 8.4 Å thick, with its lowest 50% of atoms held. It has (111) terraces three atoms wide, between (100) steps. In rev-vdW-DF2's tests of this slab with Cl, CO and an adatom, a finer k-mesh than the energies' moved an energy of adsorption by up to 0.02 eV (1.3%), a wider cell (where the site was the same) by 0.006 eV (0.4%), and more held layers by 0.03 eV (1.7%), where the percentages are of those energies' mean size. The clean slab has no moment in rev-vdW-DF2, but r²SCAN+rVV10 has a magnetic state that is 2 meV an atom lower, which isn't used.", "method": "Plane-wave PAW DFT in our DFT code. rev-vdW-DF2 made the structures and vibrations, from starts that learned potentials proposed, and r²SCAN+rVV10, optB88-vdW and RPBE are single points on those structures. optB88-vdW is close kin to rev-vdW-DF2, so their agreement shows little, and RPBE has no dispersion, so it binds large fragments too weakly. A star marks what is adsorbed. Each fragment is alone in its cell on a clean face, where a film that grows is crowded and rough. Energies are electronic, with no zero-point energy unless they say so. The slab is Rh72, with its lowest 36 atoms held, in a cell of 1.07 nm² by 25 Å, with a dipole correction. Its k-mesh is 2×2 shifted for structures and 3×3 for energies, which are extrapolated from a Gaussian smearing of 0.2 eV. Each energy had a search for lower electronic states. rev-vdW-DF2's also tested for a magnet, and the other methods have spin only where it found one. Wavenumbers are with the slab held still, so by the reduced mass the stretch of a bond to one of its atoms is too low, by up to about half where that atom is much the lighter. Reactants and products are each at their lowest found, and apart, from runs that aren't among those timed here. Atoms count as bonded within 1.22 times the sum of their covalent radii plus 0.1 Å, and hollows of different stacking aren't told apart.", "search": "The learned potential PET-MAD began 18 scans and 40 guesses with the bonds half made, and refined the lowest, which it also tried at 24 other places. Another learned potential climbed from 32 copies of the lowest tops. DFT tried 4 of the lowest paths, and a lower one may exist. Moves between sites and conformers are taken to be faster than the step. One calculator jumped between all these structures, which is the likely cause of any warning on its trajectory's energy.", "known_errors": ["Against 15 barriers of small molecules on Ru, Rh, Ir and NiAl, derived from measurements (three are those of functionals that match molecular beams, one of them RPBE), the mean absolute error was 0.41 eV (46% of the mean size) in rev-vdW-DF2, 0.50 (55%) in r²SCAN+rVV10, 0.35 (39%) in optB88-vdW and 0.16 (18%) in RPBE. On average rev-vdW-DF2 put the 7 from the gas 0.56 eV (77%) too low, the 5 splittings on the surface 0.29 eV (31%) too low and the 3 recombinations 0.28 eV (22%) too high. In rev-vdW-DF2, 29 differences between them of over 0.2 eV (0.87 on average) were 58% off, and 86% had the right sign. So rev-vdW-DF2 missed our pass mark (0.2 eV and 25%, with differences under 50% off and 85% right in sign). RPBE met it. Trends between faces are barely tested. No measured case had a halogen, a precursor or a large ligand, or was on Mo or a silicide.", "A random 162 steps were searched again on PET-MAD alone, about three times as hard and from another seed. In rev-vdW-DF2 its top was over 0.1 eV lower (about 14% of a typical barrier) in 24, and that much higher in 11. Only 10 of the lower ones were converged saddles that lead to the products, and those were at most 0.5 eV lower.", "As a test of the program alone, VASP made r²SCAN+rVV10 single points on the same structures for 1099 steps of smaller fragments without spin. Its barriers differed from our DFT code's by a mean 0.004 eV (0.6% of their mean size), and by at most 0.03."], "outcome": "The top is a saddle that was converged on DFT's forces, with a negative curvature along its mode. DFT relaxations from its two sides gave the structures before and after it. Those could stop at 0.05 eV/Å, so either may be a shelf and no true minimum.", "top_above_the_reactants_eV": {"rev-vdW-DF2": 0.8, "r²SCAN+rVV10": 0.87, "optB88-vdW": 0.7, "RPBE": 0.77, "range": "0.17 eV, 22% of their mean size (0.17 eV without RPBE)"}, "reaction_energy_eV": {"rev-vdW-DF2": -0.75, "r²SCAN+rVV10": -0.75, "optB88-vdW": -0.83, "RPBE": -0.93, "range": "0.18 eV, 22% of their mean size (0.08 eV without RPBE)", "signs": "agree"}, "rates": {"about": "By transition-state theory, at kT/h over the highest in free energy of the top and the two sides, with no tunnelling, diffusion or count of equivalent paths. Where two fragments meet, a constant is per site, and is to be multiplied by both coverages. The adsorbate's atoms vibrate harmonically on a rigid slab, with imaginary modes and those under 50 cm⁻¹ raised to that, which understates the entropy of what is loosely bound.", "°C": [200, 300, 400], "forward": {"rev-vdW-DF2_zero_point_change_to_the_top_eV": -0.01, "rev-vdW-DF2_prefactor_over_the_top_at_300_°C_per_s": "1.5e+13", "log10_rate_constant_per_s": {"rev-vdW-DF2": [4.7, 6.2, 7.3], "r²SCAN+rVV10": [3.9, 5.6, 6.8], "optB88-vdW": [5.7, 7.1, 8.1], "RPBE": [5.0, 6.5, 7.5], "range": [1.8, 1.5, 1.3], "range_without_RPBE": [1.8, 1.5, 1.3]}}, "backward": {"rev-vdW-DF2_zero_point_change_to_the_top_eV": -0.01, "rev-vdW-DF2_prefactor_over_the_top_at_300_°C_per_s": "3.1e+12", "log10_rate_constant_per_s": {"rev-vdW-DF2": [-4.0, -1.1, 1.0], "r²SCAN+rVV10": [-4.7, -1.7, 0.4], "optB88-vdW": [-3.8, -0.9, 1.1], "RPBE": [-5.6, -2.4, -0.2], "range": [1.8, 1.5, 1.3], "range_without_RPBE": [0.9, 0.8, 0.7]}}}, "in_rev-vdW-DF2": {"apart": {"cyclo[CH(O)CH2CH2CHCHCH2CH2CH]*": "O to 1 Rh; C to 1 Rh (×2); H to 1 Rh (×2); C to 2 Rh", "cod*": "C to 1 Rh (×4)", "O*": "O to 2 Rh"}, "along_the_path": {"before": {"eV_against_the_top_on_the_structures_mesh": -0.75, "parting_O1–C2_Å": 1.46, "bonded": "O to 2 Rh; C to 1 Rh (×3)"}, "top": {"eV_against_the_top_on_the_structures_mesh": 0.0, "parting_O1–C2_Å": 1.97, "bonded": "O to 3 Rh; C to 1 Rh (×3)"}, "after": {"eV_against_the_top_on_the_structures_mesh": -1.1, "parting_O1–C2_Å": 2.72, "bonded": "O to 3 Rh; C to 1 Rh (×4)"}}, "at_the_top": {"bonds_to_the_slab_Å": {"O1–Rh(s)": [2.03, 2.06, 2.24], "C4–Rh(s)": [2.15], "C12–Rh(s)": [2.17], "C14–Rh(s)": [2.19]}, "own_bonds_Å": {"C2–C4": 1.44, "C4–C6": 1.52, "C6–C9": 1.53, "C9–C12": 1.51, "C12–C14": 1.41, "C14–C16": 1.52, "C2–C19": 1.5, "C16–C19": 1.54}, "bader_charge_e": -0.57, "bader_charges_e": {"O1": -0.79, "C2": 0.09, "C4": -0.1, "C6": 0.04, "C9": 0.06, "C12": -0.09, "C14": -0.09, "C16": 0.05, "C19": 0.06}, "work_function_eV": {"clean": 5.15, "with_it": 3.98}, "d_band_centre_of_the_bonded_atoms_when_clean_eV": -1.66, "largest_move_of_a_slab_atom_Å": 0.11, "wavenumbers_cm-1": "466i 58 82 91 161 180 207 222 265 289 297 325 357 391 420 469 557 630 640 699 738 779 801 831 843 876 934 964 982 993 1030 1035 1118 1140 1172 1197 1207 1235 1250 1295 1303 1329 1340 1358 1367 1374 1395 1401 1407 1434 1460 2836 2865 2878 2886 2895 2905 2915 2946 2961 2969 2970 3031", "structure_Å": "O1 0.00 0.00 1.22; C2 0.01 1.38 2.61; H3 0.86 0.83 3.03; C4 0.34 2.56 1.85; H5 1.41 2.58 1.58; C6 -0.08 3.98 2.19; H7 0.01 4.58 1.27; H8 0.71 4.37 2.86; C9 -1.43 4.30 2.85; H10 -1.47 5.40 2.92; H11 -1.43 3.94 3.90; C12 -2.70 3.84 2.18; H13 -3.49 4.61 2.19; C14 -3.17 2.51 2.08; H15 -4.26 2.43 1.95; C16 -2.62 1.23 2.65; H17 -3.37 0.89 3.39; H18 -2.63 0.44 1.87; C19 -1.26 1.16 3.37; H20 -1.20 0.15 3.81; H21 -1.25 1.86 4.22; Rh(s) -0.80 -0.94 -0.65; Rh(s) 1.65 -0.14 0.04; Rh(s) -0.45 1.65 0.07; Rh(s) -2.60 3.26 0.10"}}, "run_times": ["a search for a fragment's poses with the learned potential PET-MAD (93 atoms): 712 s on 16 vCPUs (AMD EPYC).", "a search for a step's saddles with the learned potential PET-MAD (93 atoms): 1,484 s on 16 vCPUs (AMD EPYC).", "rev-vdW-DF2 search for a saddle and its ends in our DFT code, with the learned potential PET-MAD choosing the steps, 2 runs (93 atoms): 505 to 1,084 s each on 16 vCPUs (AMD EPYC, Intel Xeon).", "rev-vdW-DF2 relaxation of a slab in our DFT code (72 atoms): 34 s on 16 vCPUs (AMD EPYC).", "rev-vdW-DF2 single point on a slab in our DFT code, with a search for lower electronic states, 3 runs (72 to 93 atoms): 25 to 363 s each on 16 vCPUs (AMD EPYC).", "r²SCAN+rVV10 single point on a slab in our DFT code, with a search for lower electronic states, 2 runs (72 to 93 atoms): 122 to 230 s each on 16 vCPUs (AMD EPYC).", "optB88-vdW single point on a slab in our DFT code, with a search for lower electronic states, 2 runs (72 to 93 atoms): 38 to 59 s each on 16 vCPUs (AMD EPYC).", "RPBE single point on a slab in our DFT code, with a search for lower electronic states, 2 runs (72 to 93 atoms): 29 to 61 s each on 16 vCPUs (AMD EPYC).", "searches for saddles and their ends with a learned potential, and not DFT (93 atoms): 21 s on one shared H100.", "rev-vdW-DF2 force constants of an adsorbate by finite differences in our DFT code, 4 runs (93 atoms): 610 to 2,148 s each on 16 vCPUs (AMD EPYC, Intel Xeon)."]}